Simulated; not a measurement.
{"formula": "Zr2Pd2Al", "space_group": "P4/mbm", "property": "Bader charges", "method": {"name": "r²SCAN, with Bader's analysis of the density", "program": "our DFT code", "known_error": "In our tests on over 100 crystals, our DFT code's and VASP's mean charges of an element differed by 0.01 e in the median, and by about 0.3 e at most, in perchlorates, where our DFT code's match a calculation with all the electrons."}, "notes": ["A Bader charge is not an oxidation state: in a salt it's usually smaller, and in an alloy it also counts how the atoms share the space.", "Our own script averages the atoms' charges, and gives any maximum of the density on a bond between two like atoms of a non-metal or metalloid to those atoms.", "Electrons between the atoms, as in an electride, count as an atom's unless the density has a maximum there."], "structure": {"cell": {"a": 7.348, "c": 3.435}, "sites": [["Zr", "4g", 0.1734, 0.6734, 0], ["Pd", "4h", 0.3695, 0.8695, 0.5], ["Al", "2b", 0, 0, 0.5]], "relaxed_in": "r²SCAN", "starting_structure": "a calculated one from the Alexandria database"}, "values": {"mean_charges_e": {"Zr": 1.63, "Pd": -1.73, "Al": 0.19}, "mean_basin_volumes_Å3": {"Zr": 14.3, "Pd": 23.1, "Al": 18.1}}, "ground_state": {"method": "r²SCAN", "program": "our DFT code", "energy_above_hull_meV_per_atom": 57, "magnetic_order": "none"}, "run_times": {"this_property": ["Our DFT code, r²SCAN single point with Bader charges (10 atoms, 448 k-points): 37 s on 4 vCPUs (Intel Xeon)."]}}